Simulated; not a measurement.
{"property": "migration barrier of a dopant or an impurity", "host": "ZrSiO4", "host_structure": "zircon-type", "guest": "Au", "defect": "interstitial Au", "charge": -1, "unpaired_electrons": 0, "choice_of_charge": "A rough first look in r²SCAN tried the charges +3, +1 and −1. This one was taken as the lowest of those over part of the gap. It needn't be the stable one at a given Fermi level.", "definition": "The highest point of the lowest path that was found on which the guest can travel without end in at least one direction, counted from the defect's lowest form (a form is a relaxed local minimum), at a fixed charge and spin. As for diffusion in equilibrium, the path needn't pass through that form, though a guest that starts there has to get out of it first. The guest may take a host atom's site while that atom stays beside it (within 3.3 Å for the lowest form, unless the path has a lower one, and about 4.7 Å on the way, or 0.3 Å more in the larger cell). It leaves out the energy to form the defect, and any trapping at others.", "method": "Plane-wave PAW DFT in our DFT code, on the host's r²SCAN lattice, with the supercell fixed and all atoms free. Forms were relaxed from many starts and joined by climbing-image elastic bands, in r²SCAN at 420 eV, in 96 sites with one mean-value k-point. The search then went on from its low forms and hops in 324 sites with the Γ point. In all it took 125 relaxations and 90 bands in r²SCAN. r²SCAN's barrier is from single points on the deciding structures, at 520 eV with one mean-value k-point. HSE06's adds to each of those the change from r²SCAN to HSE06 in the 96-site cell, where both relaxed the forms and the bands. HSE06 had no search of its own. The barrier has no spin polarisation. Single points at 420 eV, with the searches' k-points, then tested the lowest form and the highest saddle against r²SCAN's triplet and, if that lay under 2.5 eV above, against a start with opposite spins. Warnings about magnetism can come from those. A charged cell has a uniform background, and no correction, which would nearly cancel in a barrier. There is no zero-point, thermal, spin–orbit or added dispersion term.", "known_errors": "Against measured barriers of interstitials, r²SCAN missed 13 in covalent semiconductors, mostly silicon, by 0.11 eV on average (at worst 0.75 too low); 5 of H, Li and He in TiO₂, SnO₂ and In₂O₃ by 0.42 eV on average (at worst 1.15 too low); and 10 loosely measured ones, most in nitrides, by 0.43 eV on average (at worst 1.15 too low). HSE06 did about as well. None was of a halogen or in HfO₂, ZrO₂ or Al₂O₃, and a measured barrier can include trapping or be along a harder direction. The search can miss a lower form or path. A second one, with other random starts and twice the effort, moved 3 of 97 barriers by over 0.1 eV. VASP, on the same structures, came within 0.02 eV of 18 r²SCAN barriers of closed-shell defects in hosts with a gap, on average, and 0.11 at worst.", "migration_barrier_eV": {"r2SCAN": 0.31, "HSE06": 0.42}, "r2SCAN_barrier_is_for_travel": "along [0 0 1]", "directions": {"about": "These are r²SCAN's as relaxed, and those by extent count from form A. Directions and planes are in the conventional cell, and stand for their equivalents, which together may span more dimensions than one path does. All but the lowest had a lighter search, and so are upper bounds.", "r2SCAN_barriers_by_extent_of_travel_eV": {"along [0 0 1]": 0.3, "in all three dimensions": 0.6}}, "path": {"about": "Structures and energies here are r²SCAN's as relaxed, before the final single points, and energies count from form A. A letter stands for all of a form's copies by symmetry, and a hop may be taken either way. Up to five of the lowest forms are listed, with those on the path. Other atoms than those named may lie well off their sites.", "forms": {"A": {"r2SCAN_energy_eV": 0.0, "is": "Au between the sites, with a displaced O atom 2.7 Å from it. Nearest to the guest are 1 Si at 2.26 Å, 6 O at 2.36 to 2.71 Å, 1 Zr at 2.53 Å and 1 Si at 2.79 Å."}, "B": {"r2SCAN_energy_eV": 0.26, "is": "Au between the sites. Nearest to the guest are 4 O at 2.34 to 2.51 Å, 1 Si at 2.39 Å, 2 Zr at 2.61 to 2.62 Å, 1 O at 2.73 Å and 2 Si at 2.78 to 2.92 Å."}, "C": {"r2SCAN_energy_eV": 0.35, "is": "Au 1.0 Å from a site of O, with a displaced O atom 3.1 Å from it. Nearest to the guest are 1 Si at 2.25 Å, 5 O at 2.43 to 2.75 Å and 1 Zr at 2.55 Å."}, "D": {"r2SCAN_energy_eV": 0.74, "is": "Au between the sites, with a displaced O atom 3.2 Å from it. Nearest to the guest are 1 Si at 2.22 Å, 4 O at 2.29 to 2.60 Å and 1 Zr at 2.54 Å."}, "E": {"r2SCAN_energy_eV": 4.88, "is": "Au between the sites. Nearest to the guest are 2 O at 1.95 Å."}}, "hops": [{"hop": 1, "between": ["B", "B"], "largest_moves": "Au by 1.5 Å", "r2SCAN_energies_along_it_eV": [0.26, 0.3, 0.26, 0.27, 0.26], "is_the_highest": true}], "a_sequence_of_hops_that_repeats": [1], "at_the_highest_saddle": "Nearest to the guest are 2 O at 2.35 Å, 2 Zr at 2.57 Å, 4 O at 2.59 to 2.66 Å and 2 Si at 2.61 Å.", "r2SCAN_top_of_the_lowest_path_found_that_passes_through_A_as_relaxed_eV": 0.4}, "r2SCAN_as_relaxed_by_sites_in_the_supercell_eV": {"96": 0.33, "324": 0.3, "96, for the larger cell's form and saddle": 0.33}, "structures": {"about": "The cells are the host's r²SCAN ones. The atoms are those within 4.5 Å of the guest, in Å from it, as r²SCAN relaxed them. The saddle needn't lie beside the lowest form.", "space_group": "I4_1/amd (141)", "conventional_cell_ang": [[6.624, 0.0, 0.0], [0.0, 6.624, 0.0], [0.0, 0.0, 5.988]], "supercell_ang": [[-9.935, 9.935, 8.982], [9.935, -9.935, 8.982], [9.935, 9.935, -8.982]], "lowest_form": ["Au 0.00 0.00 0.00", "Si -1.51 -1.43 0.88", "O -0.32 2.29 0.45", "O 1.97 0.90 -1.00", "Zr 2.02 -1.39 -0.64", "O 2.11 0.07 1.42", "O -1.66 1.01 -1.70", "O -1.68 -0.07 2.05", "O -0.81 -2.58 -0.22", "Si -1.59 2.22 -0.61", "Zr -1.52 -1.33 -2.04", "O 0.64 -1.33 -2.47", "Zr 1.91 2.15 0.94", "O -2.80 -1.18 -0.13", "Si 1.88 -1.20 2.41", "O 1.86 -2.42 1.32", "Si 1.86 2.12 -2.08", "Zr -1.53 2.05 2.42", "O -2.75 2.14 0.51", "O 0.61 2.07 2.80", "O -1.57 -2.46 2.14", "O 0.63 -1.18 3.45", "O 0.61 2.10 -3.11", "O 1.85 3.34 -1.00", "O 1.86 -3.40 -1.00", "O -1.56 3.42 -1.68", "O 3.09 -1.27 -2.54", "O 4.02 -1.22 -0.18", "Si 1.82 -1.24 -3.58", "O -1.45 0.02 -3.99", "Zr -1.51 -1.22 3.90", "O -1.94 -3.39 -1.94", "Zr -1.51 2.11 -3.57", "Si -1.42 -4.23 -0.56"], "highest_saddle": ["Au 0.00 0.00 0.00", "O 2.22 0.68 0.38", "O -2.22 0.68 -0.38", "Zr -1.70 -1.77 -0.76", "Zr 1.70 -1.78 0.76", "O 0.42 -2.19 -1.30", "O -0.43 -2.19 1.30", "Si 1.75 1.78 -0.75", "Si -1.76 1.77 0.76", "O 0.51 1.84 -1.86", "O -0.51 1.84 1.86", "O -1.63 -0.43 -2.64", "O 1.63 -0.43 2.64", "Zr -1.71 1.70 -2.24", "Zr 1.71 1.70 2.24", "Si 1.64 -1.75 -2.25", "Si -1.64 -1.75 2.25", "O 1.62 2.99 0.32", "O -1.62 2.99 -0.32", "O 2.85 -1.66 -1.17", "O -2.86 -1.66 1.17", "O 1.59 -0.46 -3.26", "O -1.59 -0.46 3.26", "O 2.91 1.78 -1.89", "O -2.92 1.78 1.89", "O 1.71 -3.84 0.37", "O -1.72 -3.84 -0.37", "O 3.79 -1.65 1.17", "O -3.79 -1.65 -1.17", "O -1.76 -2.90 -2.72", "O 1.76 -2.90 2.72", "Si -1.67 -1.64 -3.73", "Si 1.66 -1.64 3.74", "Zr 1.65 1.67 -3.73", "Zr -1.65 1.67 3.73"]}, "warnings_in_any_run_including_those_set_aside": {"cutoff_below_recommended": "The cutoff of 420 eV is below the recommended 500 eV.", "changed_orbitals": "An atom's p, d or f electrons moved to other orbitals or atoms between two SCF runs.", "changed_spin": "The magnetic moment of an atom or the cell changed by 0.1 Bohr magnetons between two SCF runs.", "lost_moment": "An atom or the cell lost its initial magnetic moment.", "neb_end_point": "The first end point is at least 0.250 eV higher than another geometry on the same side of the energy maximum, so the barrier from this end point is underestimated."}, "run_times": ["a first look at one charge, with several r²SCAN relaxations side by side, in our DFT code (97 atoms): 390 s on 16 vCPUs (AMD EPYC).", "a stretch of the search, which is many r²SCAN relaxations and elastic bands, in our DFT code, 3 runs (97 to 325 atoms): 1,768 to 6,169 s each on 16 vCPUs (AMD EPYC).", "r²SCAN single point, in our DFT code, 2 runs (97 atoms): 19 s each on 16 vCPUs (AMD EPYC).", "r²SCAN single point, at the higher cutoff and on the finer mesh, in our DFT code, 2 runs (325 atoms): 80 to 116 s each on 16 vCPUs (AMD EPYC).", "relaxations in r²SCAN and then in HSE06, in our DFT code (97 atoms): 82 s on 16 vCPUs (AMD EPYC).", "elastic bands in r²SCAN and then in HSE06, with their ends' relaxations, in our DFT code (97 atoms): 474 s on 16 vCPUs (AMD EPYC).", "HSE06 single point, in our DFT code (97 atoms): 62 s on 16 vCPUs (AMD EPYC).", "r²SCAN single points that test a closed shell against spin-polarised states, in our DFT code (325 atoms): 325 s on 16 vCPUs (AMD EPYC).", "r²SCAN and HSE06 single points that test a closed shell against spin-polarised states, in our DFT code, 2 runs (97 atoms): 141 to 191 s each on 16 vCPUs (AMD EPYC)."]}